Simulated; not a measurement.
{"formula": "CeCdPa2O8", "space_group": "I-4m2", "property": "spin–orbit splittings at the band edges", "method": {"name": "r²SCAN with spin–orbit coupling", "program": "dft", "known_error": "In our tests on 11 semiconductors with no atom heavier than tellurium, r²SCAN's split-off energies were typically 5% under the measured ones (in Carrier and Wei, arXiv:cond-mat/0403409), while its gaps are usually too narrow, and its spin splittings have had only one test against measurement (Sakano et al., arXiv:1205.3005)."}, "notes": ["The bands, and so the gap, were made self-consistent with spin–orbit coupling, with no atom moved.", "Coordinates of k are in the reciprocal axes of the conventional cell.", "The remaining notes are on the crystal's structure and ground state.", "Few compounds of Pa have been made, so a missing competing phase is likelier than usual.", "Where empty 5f levels set the gap, that in r²SCAN can be far narrower than a hybrid functional's, and we haven't tested it against measurement."], "values": {"r²SCAN_gap_without_the_coupling_eV": 2.04, "r²SCAN_gap_with_the_coupling_eV": 1.94, "valence_top_at": "zone-boundary point k = (0.5, 0, 0.5)", "conduction_bottom_at": "Γ", "valence_spin_splitting_meV": 0, "valence_spin_splitting_coefficient_α_eV_Å": "under 0.05", "conduction_spin_splitting_meV": 0, "conduction_spin_splitting_coefficient_α_eV_Å": "under 0.05"}, "structure": {"cell": {"a": 5.402, "c": 10.735}, "sites": [["Ce", "2a", 0, 0, 0], ["Cd", "2c", 0, 0.5, 0.25], ["Pa", "2b", 0, 0, 0.5], ["Pa", "2d", 0, 0.5, 0.75], ["O", "16j", 0.2364, 0.2547, 0.6228]], "relaxed_in": "r²SCAN", "starting_structure": "a calculated one from the Alexandria database"}, "ground_state": {"method": "r²SCAN", "program": "dft", "energy_above_hull_meV_per_atom": 0, "magnetic_order": "none"}, "notes_on_the_results": {"notes": ["Without the coupling, neither edge is a threefold level that lies clear of the other bands, so no split-off energy is given.", "Spins at the valence edge: the band's two branches lie within 1 meV of each other. Near the zone-boundary point k = (0.5, 0, 0.5) they have no splitting that is linear in k, or one with a coefficient under 0.05 eV Å. The fit gives about 0.037, which is too small to be resolved here.", "Spins at the conduction edge: the band's two branches lie within 1 meV of each other. Near Γ they have no splitting that is linear in k, or one with a coefficient under 0.05 eV Å. The fit gives about 0.009, which is too small to be resolved here."]}, "run_times": {"this_property": ["r²SCAN+SOC single point with band energies (12 atoms, 75 k-points, with a search for the band edges over many further k-points): 42 s on 16 vCPUs (Intel Xeon)."]}}